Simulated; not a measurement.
{"formula": "HgCr2S4", "space_group": "Fd-3m", "property": "the electronic and static permittivities, Born charges and optical vibrations at Γ", "method": {"name": "the dielectric response, starting from the crystal as relaxed in LDA", "program": "our DFT code", "run_in": "LDA", "as_run": ["Our DFT code calculated the response to a field and the vibrations at Γ by perturbation theory in LDA, for the relaxed crystal, in its magnetic order and averaged over that order's domains. The k-mesh may be coarse for the vibrations. It wasn't refined further, since a small error in their forces would change the static permittivity by under 4%."], "by_quantity": ["birefringence: LDA, of the electrons alone, at long wavelengths; in size", "refractive index: LDA, of the electrons alone, at long wavelengths"], "in_general": "Perturbation theory gives the electronic permittivity and, except in most magnets, the Born charges. Where it can't take the ground state's functional, another stands in. Harmonic vibrations give the ions' part. Against measurements, r²SCAN's electronic permittivity was typically 5% off (HSE06's 2%), at worst 31% high or 66% low, and the top frequency 3%. Across 120 crystals, r²SCAN's static permittivity was typically 4% off below 20, and 21% above. Our DFT code gives the electrons' response and force constants. A repeat uses VASP. Our own scripts take slopes where runs give only forces or Berry phases, impose symmetry and sum rules, find the modes, and apply Gonze and Lee's formulas.", "caveats": ["In our tests r²SCAN's ε∞ was 7% above measurement in GaAs, but 29% in Cu₂O, whose band edge has d states."]}, "caution": "Some of these results are doubtful; see the notes after them.", "values": {"electronic_permittivity": 16.35, "static_permittivity": 19.9, "refractive_index": 4.044, "birefringence": 0, "lowest_optical_vibration_at_Γ_in_cm⁻¹": 69, "highest_vibration_at_Γ_without_the_longitudinal_shift_in_cm⁻¹": 391, "highest_vibration_at_Γ_with_the_longitudinal_shift_in_cm⁻¹": 391}, "structure": {"origin_choice": 2, "cell": {"a": 10.029}, "sites": [["Hg", "8a", 0.125, 0.125, 0.125], ["Cr", "16d", 0.5, 0.5, 0.5], ["S", "32e", 0.2665, 0.2665, 0.2665]], "relaxed_in": "LDA", "starting_structure": "a calculated one from the Materials Project"}, "notes_on_the_results": {"notes": ["Our DFT code calculated the response to a field and the vibrations at Γ by perturbation theory in LDA, for the relaxed crystal, in its magnetic order and averaged over that order's domains. The k-mesh may be coarse for the vibrations. It wasn't refined further, since a small error in their forces would change the static permittivity by under 4%.", "Electronic permittivity ε∞, with the ions held: 16.35. Well below the gap and above the vibrations, the mean gives a refractive index of 4.044. In LDA, whose gaps are usually too narrow, the least direct gap is only 0.41 eV, so the index and the figures that follow from it may be too large. In our tests r²SCAN's ε∞ was 7% above measurement in GaAs, but 29% in Cu₂O, whose band edge has d states.", "Born charges in e, as means over directions: Hg +2.45, Cr +2.15 (principal values +1.23, +1.23 and +3.98), S −1.69.", "Static permittivity, with the ions free and the cell held: 19.9. Of the 3.54 that the ions add to the mean, 2.01 comes from the vibration at 326 cm⁻¹ (kinetic energy 53% Cr and 47% S), 1.12 from that at 71 cm⁻¹ (43% Hg, 30% S and 28% Cr) and 0.34 from that at 216 cm⁻¹ (65% Cr, 25% S and 10% Hg). The polar vibrations' mean frequency, weighted by what each adds and taken over inverse squares, is 119 cm⁻¹.", "Optical vibrations at Γ, without the longitudinal shift, in cm⁻¹: 69 (×3), 71* (×3), 126 (×3), 185 (×2), 216* (×3), 243 (×3), 263 (×2), 269, 276 (×3), 300 (×3), 305 (×2), 326* (×3), 347 (×3), 372* (×3), 389, 391. Those marked * are infrared-active. The lowest one's kinetic energy is 96% Hg, and the highest one's 100% S. With the field that a long polar wave brings, the polar vibrations reach 374 cm⁻¹ at most, so the highest frequency is still the 391 of one that isn't polar."], "on_the_method": {"caveats": ["In LDA, whose gaps are usually too narrow, the least direct gap is only 0.41 eV, so the index and the figures that follow from it may be too large."]}}, "run_times": {"this_calculation": ["Our DFT code, LDA DFPT Γ-point phonons, permittivity and Born charges with their ground state (28 atoms, 72 k-points, 96-point k-mesh for the field's response in a reduced basis, spin-polarised): 28 min on 32 vCPUs (AMD EPYC).", "Our DFT code, LDA DFPT permittivity and Born charges with their ground state (28 atoms, 294 k-points, spin-polarised): 46 min on 32 vCPUs (AMD EPYC).", "Together these used 40 vCPU-hours."]}}